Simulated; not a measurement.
{"formula": "SrNi2F6", "space_group": "P-31m", "property": "relaxed structure and formation energy", "method": {"name": "r²SCAN+U (U = 2.4 eV on Ni)", "program": "dft", "known_error": "On oxides and halides with a U in our tests, it missed measured formation enthalpies by 0.03 eV per atom and volumes by 1% on average. Its competing phases and elements may have used any of our builds. Put on one zero, their energies agreed within 0.13 meV per atom in nine of ten, but about one magnetic run in fifty ended in another state."}, "notes": ["A learned potential took the relaxation's first steps, and DFT finished it. No distortion of lower symmetry was looked for, except any that an order of spins or orbitals brings, so the crystal may be unstable against one.", "The hull is built from a list of measured and predicted phases of these elements, in the same method. Most of those were relaxed by a learned potential and then loosely by DFT, which in a few left the potential's cell as it was.", "The energies of the metals with a U, and of O₂, F₂ and Cl₂, each have a shift that is fitted to measured formation enthalpies.", "In our tests on fluorides of Cr and Co, the method favoured the metal's higher valence by about 0.2 eV per metal atom, which bears on the energy above the hull.", "The formation energy is relative to fcc Sr (ferromagnetic in r²SCAN, unlike the real metal; the moments lower that metal by about 8 meV per Sr atom), Ni's fitted energy and F₂'s fitted energy.", "Our list of phases has no other structure of this formula, so none was compared.", "In our tests on five chlorides and bromides, the gap in r²SCAN with a U was up to 1.5 eV too narrow. We have tested no fluoride, whose gap may be several eV too narrow.", "r²SCAN+U can choose the wrong magnetic order, or give one to a crystal that really has none."], "caution": "Some of these results are doubtful; see the notes after them.", "values": {"formation_energy_eV_per_atom": -2.944, "energy_above_hull_meV_per_atom": 14, "band_gap_eV": 5.24, "gap_is_direct": true, "least_direct_gap_eV": 5.24, "density_g_per_cm3": 4.24, "volume_Å3_per_atom": 13.88, "magnetic_order": "ferromagnetic", "kind_of_order_is_decided_in_this_method": false, "net_moment_μB_per_formula_unit": 4.0, "dimensions_of_bonding": 3, "is_polar": false, "nearest_neighbours_Å": {"Ni–F": 2.01, "Sr–F": 2.43}, "neighbours": {"Sr": "6 F at 2.43 Å [SrF₆ octahedron, angles 86 to 94°]", "Ni": "6 F at 2.01 Å [NiF₆ octahedron, angles 82 to 93°]", "F": "2 Ni at 2.01 Å (98° apart) and 1 Sr at 2.43 Å"}, "shortest_distances_of_other_pairs_Å": {"Ni–Ni": 3.03}, "lowest_mixture_of_other_formulas": [{"formula": "NiF2", "space_group": "P4_2/mnm", "share_of_atoms": 0.667, "formation_energy_eV_per_atom": -2.309, "structure_is_from": "the Materials Project"}, {"formula": "SrF2", "space_group": "Fm-3m", "share_of_atoms": 0.333, "formation_energy_eV_per_atom": -4.254, "structure_is_from": "the Materials Project"}], "energy_above_that_mixture_meV_per_atom": 14}, "structure": {"cell": {"a": 5.247, "c": 5.24}, "sites": [["Sr", "1a", 0, 0, 0], ["Ni", "2d", "1/3", "2/3", 0.5], ["F", "6k", 0.3637, 0, 0.2884]], "relaxed_in": "r²SCAN+U (U = 2.4 eV on Ni)", "before_relaxation": {"source": "a calculated one from the Alexandria database", "space_group": "P-31m", "cell": {"a": 5.314, "c": 5.241}, "sites": [["Sr", "1a", 0, 0, 0], ["Ni", "2d", "1/3", "2/3", 0.5], ["F", "6k", 0.3641, 0, 0.287]]}}, "notes_on_the_results": {"notes": ["Through its 6 F, Sr shares corners with 12 Ni. Through its 6 F, Ni shares edges with 3 Ni, and corners with 6 Sr.", "The relaxed crystal is itself among the listed phases, one from Alexandria.", "The magnetic order is undecided, since the lowest states are too close to rank with confidence.", "The gap depends on the order: in r²SCAN+U and on the same k-points, another state, with opposed spins and no net moment, has a gap that is 0.07 eV wider.", "Occupations of the d shells' natural orbitals, out of 1 for each spin, with U = 2.4 eV on Ni: Ni, majority 1.00 × 5 and minority 1.00 × 3, 0.10 × 2.", "The band gap is direct, at a point near k = (0.32, 0.32, 0.33). Both edges of the gap belong to the minority spin. Here k is in the reciprocal axes of the conventional cell."]}, "run_times": {"relaxation_and_ground_state": ["The learned potential PET-OMat, first guess at the structure, which DFT may not use (9 atoms): 7 s on 4 vCPUs (Intel Xeon).", "r²SCAN+U single point, 12 runs: from 6 s (9 atoms, 4×4×4 k-mesh, light settings) to 21 s (9 atoms, 392 k-points, spin-polarised) on 4 vCPUs (AMD EPYC), summing to 2.5 min.", "r²SCAN+U single point, 2 runs (spin-polarised): 6 s (18 atoms, 196 k-points) and 8 s (36 atoms, 16 k-points, light settings) on 16 vCPUs (AMD EPYC).", "r²SCAN+U relaxation (9 atoms, 81 k-points, spin-polarised, 5 steps): 13 s on 4 vCPUs (AMD EPYC).", "r²SCAN+U single point with band energies (9 atoms, 392 k-points, bands at 68 k-points, spin-polarised): 11 s on 16 vCPUs (AMD EPYC).", "r²SCAN+U single point with band energies, 2 runs (9 atoms, 392 k-points, spin-polarised): 17 s (bands at 42 k-points) and 23 s (bands at 37 k-points) on 4 vCPUs (AMD EPYC).", "Together these used 20 vCPU-minutes."]}}